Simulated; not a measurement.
{"formula": "KSO2Cl", "space_group": "P2_1", "property": "electric field gradients and quadrupole couplings", "method": {"name": "r²SCAN", "program": "dft", "known_error": "In our tests on 74 crystals, 83 quadrupole couplings of various elements lay typically 10% from the measured ones, and within 25% four times in five, though small ones can be far off."}, "notes": ["The gradients are for atoms at rest. Vzz is the tensor's principal value of largest size. A coupling is the size of eQVzz/h, for the isotope's tabulated quadrupole moment Q (Stone, IAEA, INDC(NDS)-0833, 2021). A site's number counts its element's sites in the structure's order.", "The remaining notes are on the crystal's structure and ground state.", "The gap in r²SCAN is typically 20 to 30% too narrow, by our tests."], "caution": "Some of these results are doubtful; see the notes after them.", "values": {"sites": {"K": {"Vzz_1e21_V_per_m2": 0.99, "asymmetry": 0.93, "isotope": "39K", "quadrupole_coupling_size_MHz": 1.45, "highest_NQR_line_MHz": 0.823}, "S": {"Vzz_1e21_V_per_m2": -18.0, "asymmetry": 0.59, "isotope": "33S", "quadrupole_coupling_size_MHz": 30.1, "highest_NQR_line_MHz": 15.9}, "Cl": {"Vzz_1e21_V_per_m2": 12.1, "asymmetry": 0.11, "Vzz_axis": "towards a neighbouring S", "isotope": "35Cl", "quadrupole_coupling_size_MHz": 23.9, "highest_NQR_line_MHz": 12.0}, "O1": {"Vzz_1e21_V_per_m2": -8.97, "asymmetry": 0.75, "isotope": "17O", "quadrupole_coupling_size_MHz": 5.56, "highest_NQR_line_MHz": 1.53}, "O2": {"Vzz_1e21_V_per_m2": -9.27, "asymmetry": 0.71, "isotope": "17O", "quadrupole_coupling_size_MHz": 5.74, "highest_NQR_line_MHz": 1.59}}}, "structure": {"cell": {"a": 4.788, "b": 6.618, "c": 7.733, "beta": 109.35}, "sites": [["K", "2a", 0.1413, 0, 0.2827], ["S", "2a", 0.3941, 0.1099, 0.8863], ["Cl", "2a", 0.3263, 0.8109, 0.6744], ["O", "2a", 0.1171, 0.1028, 0.9264], ["O", "2a", 0.4002, 0.2751, 0.7621]], "relaxed_in": "r²SCAN", "starting_structure": "a calculated one, made by putting other elements into a structure from the Materials Project or the Crystallography Open Database and relaxing it with the learned potential PET-OMat"}, "ground_state": {"method": "r²SCAN", "program": "dft", "energy_above_hull_meV_per_atom": 46, "magnetic_order": "none"}, "notes_on_the_results": {"notes": ["Among the atoms of Cl, Vzz lies along 2 different directions.", "By Löwdin's projections, Cl's p orbital along the axis of Vzz holds 1.69 electrons, and the two across it 1.95 each on average. These counts move charge from anions to cations, so they compare only between sites with like neighbours, and to about 0.03 electron. In our tests such counts followed large changes of a gradient, but not always those of about 10%.", "Where the asymmetry is near 1, Vzz's sign and axis say little."]}, "run_times": {"this_property": ["r²SCAN single point with electric field gradients (10 atoms, 162 k-points): 29 s on 4 vCPUs (Intel Xeon).", "r²SCAN single point (10 atoms, 162 k-points): 49 s on 4 vCPUs (Intel Xeon).", "Together these used 5.2 vCPU-minutes."]}}